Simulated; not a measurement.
{"material": "amorphous Si₈₂Mg₁₈ oxynitride with 14% N", "family": "silicate glasses and oxynitrides", "design": {"base": "Si", "second": "Mg", "second_percent": 18, "third": null, "third_percent": 0, "fourth": null, "fourth_percent": 0, "nitrogen": 14}, "nominal_atomic_percent": {"Mg": 6.66, "N": 8.82, "O": 54.16, "Si": 30.36}, "method": "One cell of this glass, which learned potentials quenched from the melt and DFT then relaxed. One cell's values scatter about the glass's. Springs kept the hot anions from pairing. So fast a quench leaves more disorder than a real glass has, and the composition may really crystallise or unmix. VASP then calculated the cells in r²SCAN+rVV10 at one k-point, without spin. A cell counts as relaxed if no force is over 0.15 eV/Å. A learned potential proposes how the ions follow a strain or a field, and directions in which it slides are pinned. That can leave one cell's modulus a fifth too high. The moduli are Voigt's averages, an upper bound. Neighbours are counted within 1.32 times the cation's usual distance to its three nearest anions, and their means are over the cations. The mean bond length averages each kind of bond's median. The formation energy is from the elements' crystals and molecules, whose runs had their own cutoff and k-meshes, with no correction. The electrons' responses are plain r²SCAN's. The spectrum is of independent electrons on a finer mesh, with the empty bands raised by HSE06's shift. Tauc's line is fitted where α is 30,000 to 200,000 per cm, and no gap is given where it ends well below the cells' lowest transitions. The index is at 633 nm, from ε∞ in a finite field, with that spectrum's dispersion.", "check_against_measurements": {"summary": "Against measurements on dense films and bulk glasses of oxides and oxynitrides, this method's mean error, and its root-mean-square error in a change, were: density 1% low and 5% (45 cases); Young's modulus 18% low and 21% (29 cases); index 1% high and 3% (34 cases); dielectric constant κ 3% low and 37% (76 cases); Tauc gap 13% low and 23% (31 cases, and 1 with no value). Over amorphous materials of all sorts, they were 1% high and 2% for 50 bond lengths, and 1% high and 13% for 53 coordination numbers. No formation energy or thermal conductivity was compared.", "properties": {"density": {"bar": "met", "least_change_taken_as_resolved": "12%"}, "Young's modulus": {"bar": "missed, with an error in a change of 21% (23% among films), against a bar of 11% and 64% for predicting no change", "least_change_taken_as_resolved": "26%"}, "refractive index": {"bar": "missed, with an error in a change of 4.1% among films, against a bar of 3.5% and 19% for predicting no change", "least_change_taken_as_resolved": "7%"}, "dielectric constant κ": {"bar": "missed, with an error in a change of 37% (45% among films), against a bar of 15% and 90% for predicting no change", "least_change_taken_as_resolved": "45%"}, "Tauc gap": {"bar": "missed, with an error in a change of 23%, against a bar of 9% and 39% for predicting no change", "least_change_taken_as_resolved": "26%"}, "mean bond length": {"bar": "missed, with an error in a change of 2.7% among films, against a bar of 2% and 22% for predicting no change", "least_change_taken_as_resolved": "4%"}, "mean coordination number": {"bar": "missed, with an error in a change of 13% (15% among films), against a bar of 10% and 69% for predicting no change", "least_change_taken_as_resolved": "17%"}}}, "atoms_in_the_cell": {"Mg": 6, "N": 10, "O": 55, "Si": 32}, "density_g_per_cm3": 2.448, "youngs_modulus_gpa": 83.583, "mean_coordination": 4.026, "mean_bond_length_angstrom": 1.703, "formation_energy_ev_per_atom": -2.615, "static_dielectric_constant": 5.508, "refractive_index": 1.571, "tauc_gap_ev": 5.898, "bulk_modulus_gpa": 47.029, "shear_modulus_gpa": 34.716, "electronic_dielectric_constant": 2.432, "hse06_gap_between_levels_at_gamma_ev": 4.792, "failures": [], "structure_from_the_learned_potential": {"cubic_cell_side_angstrom": 11.217, "positions_angstrom": {"Mg": [[4.863, 8.258, 3.178], [0.759, 6.64, 9.802], [2.349, 8.287, 8.517], [9.617, 4.152, 2.385], [4.572, 1.423, 4.542], [9.321, 3.716, 9.056]], "N": [[6.179, 5.474, 6.206], [3.285, 9.144, 4.139], [5.751, 3.953, 1.299], [1.002, 5.513, 1.381], [5.177, 3.908, 8.089], [4.196, 5.693, 0.493], [5.685, 1.549, 2.848], [7.844, 5.086, 8.757], [9.371, 1.835, 7.449], [7.482, 3.443, 6.417]], "O": [[1.089, 7.494, 3.457], [10.726, 3.604, 5.442], [7.473, 7.861, 9.237], [1.137, 1.412, 4.073], [7.005, 9.823, 5.076], [10.528, 7.532, 1.59], [10.45, 10.965, 8.942], [4.668, 10.862, 5.676], [4.695, 8.277, 0.043], [7.736, 7.875, 6.616], [8.401, 5.567, 2.092], [6.584, 4.074, 3.767], [6.842, 0.857, 6.465], [1.936, 10.824, 5.746], [0.232, 3.076, 2.182], [10.197, 0.899, 2.697], [3.4, 10.614, 0.492], [1.413, 0.891, 1.489], [5.368, 7.393, 7.72], [0.935, 5.809, 5.898], [8.091, 8.103, 1.284], [2.653, 4.101, 6.924], [3.922, 3.132, 10.536], [9.536, 2.129, 10.093], [9.36, 6.681, 10.536], [7.972, 7.618, 3.883], [6.087, 6.743, 2.251], [6.999, 0.762, 0.588], [3.25, 8.999, 7.016], [1.669, 4.325, 3.862], [2.914, 3.501, 1.696], [1.024, 10.436, 10.724], [9.883, 9.268, 10.906], [3.264, 7.717, 2.01], [5.587, 10.074, 1.8], [0.689, 1.705, 6.739], [7.828, 11.159, 2.858], [2.309, 7.528, 10.607], [5.6, 7.696, 5.025], [1.461, 9.62, 2.031], [5.998, 1.818, 9.655], [8.193, 2.622, 2.456], [3.506, 6.359, 6.051], [6.835, 6.094, 11.04], [3.07, 1.936, 5.692], [5.647, 10.472, 10.309], [10.951, 3.951, 8.086], [10.648, 5.539, 3.616], [0.407, 8.507, 9.057], [1.945, 6.368, 8.246], [3.769, 1.926, 8.117], [7.958, 0.175, 9.3], [4.963, 3.133, 5.521], [6.303, 9.796, 7.63], [8.702, 1.558, 4.817]], "Si": [[2.211, 8.571, 3.02], [6.459, 0.269, 2.039], [6.708, 4.526, 7.637], [9.376, 0.973, 9.014], [1.533, 4.183, 2.223], [6.697, 0.505, 10.234], [0.239, 6.536, 2.453], [4.812, 9.856, 0.314], [6.192, 10.63, 6.254], [7.857, 6.368, 9.82], [0.396, 4.805, 4.781], [3.881, 3.039, 6.867], [5.042, 6.694, 6.283], [4.091, 3.973, 0.678], [7.751, 6.962, 2.407], [7.19, 8.212, 5.14], [10.788, 2.852, 6.959], [8.108, 1.891, 6.316], [1.66, 1.171, 5.596], [8.728, 1.216, 3.25], [3.468, 7.224, 0.42], [3.227, 9.831, 5.678], [6.737, 8.255, 7.88], [9.467, 7.923, 0.445], [5.84, 5.655, 0.981], [1.82, 10.675, 0.864], [6.321, 4.046, 5.336], [0.466, 1.498, 2.629], [4.743, 2.708, 9.187], [11.039, 9.769, 9.852], [2.246, 5.658, 6.854], [6.492, 3.015, 2.52]]}}, "structure_relaxed_by_dft": {"cubic_cell_side_angstrom": 11.189, "positions_angstrom": {"Mg": [[4.849, 8.221, 3.167], [0.747, 6.609, 9.752], [2.345, 8.274, 8.52], [9.58, 4.14, 2.401], [4.567, 1.413, 4.525], [9.31, 3.727, 9.061]], "N": [[6.159, 5.467, 6.179], [3.281, 9.12, 4.131], [5.726, 3.927, 1.291], [0.979, 5.502, 1.379], [5.165, 3.898, 8.066], [4.171, 5.665, 0.486], [5.679, 1.523, 2.842], [7.832, 5.088, 8.725], [9.354, 1.846, 7.437], [7.476, 3.451, 6.388]], "O": [[1.077, 7.475, 3.46], [10.687, 3.608, 5.443], [7.449, 7.861, 9.242], [1.13, 1.4, 4.064], [7.013, 9.819, 5.08], [10.481, 7.538, 1.601], [10.442, 10.952, 8.907], [4.659, 10.838, 5.659], [4.683, 8.233, 0.026], [7.725, 7.859, 6.617], [8.372, 5.549, 2.077], [6.577, 4.054, 3.741], [6.825, 0.874, 6.466], [1.929, 10.791, 5.749], [0.21, 3.065, 2.186], [10.177, 0.86, 2.684], [3.405, 10.58, 0.496], [1.42, 0.895, 1.474], [5.358, 7.363, 7.718], [0.922, 5.816, 5.887], [8.046, 8.093, 1.27], [2.647, 4.094, 6.885], [3.893, 3.105, 10.503], [9.527, 2.132, 10.088], [9.338, 6.667, 10.518], [7.966, 7.606, 3.874], [6.058, 6.724, 2.254], [6.991, 0.742, 0.588], [3.265, 8.978, 7.018], [1.654, 4.319, 3.858], [2.896, 3.481, 1.7], [1.035, 10.395, 10.682], [9.85, 9.263, 10.873], [3.252, 7.694, 2.004], [5.579, 10.015, 1.796], [0.7, 1.717, 6.734], [7.811, 11.095, 2.853], [2.28, 7.517, 10.578], [5.595, 7.704, 5.019], [1.453, 9.591, 2.019], [5.986, 1.814, 9.634], [8.178, 2.596, 2.436], [3.495, 6.358, 6.01], [6.814, 6.068, 11.014], [3.066, 1.932, 5.664], [5.64, 10.432, 10.272], [10.936, 3.962, 8.086], [10.6, 5.532, 3.613], [0.389, 8.473, 9.018], [1.964, 6.355, 8.226], [3.769, 1.909, 8.078], [7.949, 0.179, 9.27], [4.959, 3.125, 5.492], [6.277, 9.781, 7.624], [8.682, 1.551, 4.799]], "Si": [[2.202, 8.549, 3.018], [6.444, 0.24, 2.036], [6.694, 4.526, 7.609], [9.366, 0.982, 8.997], [1.517, 4.173, 2.215], [6.685, 0.497, 10.205], [0.224, 6.53, 2.448], [4.808, 9.807, 0.305], [6.179, 10.618, 6.249], [7.835, 6.359, 9.802], [0.38, 4.808, 4.775], [3.877, 3.029, 6.833], [5.03, 6.694, 6.263], [4.068, 3.948, 0.672], [7.725, 6.948, 2.398], [7.194, 8.207, 5.136], [10.768, 2.86, 6.956], [8.096, 1.898, 6.298], [1.655, 1.165, 5.586], [8.709, 1.189, 3.236], [3.442, 7.195, 0.415], [3.224, 9.801, 5.671], [6.719, 8.243, 7.877], [9.433, 7.922, 0.446], [5.815, 5.631, 0.979], [1.822, 10.644, 0.853], [6.314, 4.048, 5.308], [0.465, 1.486, 2.616], [4.728, 2.697, 9.158], [11.011, 9.745, 9.814], [2.245, 5.654, 6.826], [6.476, 2.988, 2.504]]}}, "run_times": ["melt and quench on the learned potential PET-MAD-S 1.6 (with VASP's single points, to correct its pressure), 6 runs (95 to 105 atoms): 6,697 to 7,212 s each on 4 vCPUs (AMD EPYC).", "r²SCAN+rVV10 relaxation in VASP, 6 runs (95 to 105 atoms): 218 to 471 s each on 16 vCPUs (AMD EPYC, Intel Xeon).", "r²SCAN response to a field in VASP, 4 runs (95 to 103 atoms): 877 to 2,992 s each on 16 vCPUs (AMD EPYC).", "r²SCAN response to a field in VASP (again, by damped steps, as the Born charges had missed their sum rule) (97 atoms): 1,327 s on 16 vCPUs (AMD EPYC).", "r²SCAN+rVV10 force constants in VASP, 4 runs (95 to 103 atoms): 429 to 968 s each on 16 vCPUs (AMD EPYC, Intel Xeon).", "r²SCAN+rVV10 elastic constants in VASP, 6 runs (95 to 105 atoms): 635 to 1,050 s each on 16 vCPUs (AMD EPYC, Intel Xeon).", "HSE06 levels in VASP, 4 runs (95 to 103 atoms): 118 to 178 s each on 16 vCPUs (AMD EPYC).", "r²SCAN optical spectrum in VASP, 4 runs (95 to 103 atoms): 334 to 599 s each on 16 vCPUs (AMD EPYC, Intel Xeon)."]}